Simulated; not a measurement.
{"formula": "YCoIn2", "space_group": "Cmcm", "property": "relaxed structure and formation energy", "method": {"name": "r²SCAN", "program": "dft", "known_error": "On magnetic metals in our tests, it missed measured formation enthalpies by 0.08 eV per atom and volumes by 2% on average. Its competing phases and elements may have used any of our builds. Put on one zero, their energies agreed within 0.13 meV per atom in nine of ten, but about one magnetic run in fifty ended in another state."}, "notes": ["A learned potential took the relaxation's first steps, and DFT finished it. No distortion of lower symmetry was looked for, except any that an order of spins or orbitals brings, so the crystal may be unstable against one.", "The hull is built from a list of measured and predicted phases of these elements, in the same method. Most of those were relaxed by a learned potential and then loosely by DFT, which in a few left the potential's cell as it was.", "In our tests the cohesive energies of 22 transition metals missed by 0.4 eV per atom on average, and a compound carries its elements' errors in proportion.", "The states at the Fermi level are averaged over about 0.1 eV.", "The formation energy is relative to hcp Y (ferromagnetic in r²SCAN, unlike the real metal; the moments lower that metal by about 40 meV per Y atom), ferromagnetic fcc Co (lower in r²SCAN than its usual form) and tetragonal In.", "Our list of phases has no other structure of this formula, so none was compared.", "r²SCAN puts the magnetic metals Cr, Fe and Co too low in energy beside many of their compounds, so one that has been made can seem unstable, most of all where that element is among its competing phases. In our tests, the formation energies of CoSb, Co₂P, Zr₂Co, HfCo₂, FeGe, FeSi and Cr₃Si lay about 0.1 to 0.2 eV per atom above measured ones, but those of Pt's alloys with Cr or Fe (CrPt₃, FePt, FePt₃ and Fe₃Pt) lay about as far below.", "r²SCAN can give a metal moments that are too large, or that the real one lacks, and can choose the wrong order."], "structure": {"cell": {"a": 4.195, "b": 10.739, "c": 7.507}, "sites": [["Y", "4c", 0, 0.0687, 0.25], ["Co", "4c", 0, 0.7834, 0.25], ["In", "8f", 0, 0.3571, 0.0507]], "relaxed_in": "r²SCAN", "before_relaxation": {"source": "a calculated one from the Alexandria database", "space_group": "Cmcm", "cell": {"a": 4.24, "b": 10.323, "c": 7.639}, "sites": [["Y", "4c", 0, 0.0663, 0.25], ["Co", "4c", 0, 0.7812, 0.25], ["In", "8f", 0, 0.3538, 0.0511]]}}, "values": {"formation_energy_eV_per_atom": -0.332, "energy_above_hull_meV_per_atom": 110, "cohesive_energy_eV_per_atom": 3.74, "band_gap_eV": 0.0, "states_at_fermi_level_per_eV_per_atom": 0.62, "unenhanced_sommerfeld_coefficient_mJ_per_K2_per_mol_of_atoms": 1.46, "density_g_per_cm3": 7.41, "volume_Å3_per_atom": 21.14, "magnetic_order": "antiferromagnetic", "kind_of_order_is_decided_in_this_method": true, "net_moment_μB_per_formula_unit": 0.0, "dimensions_of_bonding": 3, "is_polar": false, "nearest_neighbours_Å": {"Co–In": 2.69, "Y–Co": 3.06}, "neighbours": {"Y": "3 Co (1 at 3.06 and 2 at 3.12 Å) and 10 In (4 at 3.18 and 6 at 3.44 Å)", "Co": "6 In (4 at 2.69 and 2 at 2.71 Å) and 3 Y (1 at 3.06 and 2 at 3.12 Å)", "In": "3 Co (2 at 2.69 and 1 at 2.71 Å), 4 In (1 at 2.99, 1 at 3.16 and 2 at 3.20 Å) and 5 Y (2 at 3.18 and 3 at 3.44 Å)"}, "lowest_mixture_of_other_formulas": [{"formula": "Y3In5", "space_group": "Pnma", "share_of_atoms": 0.5, "formation_energy_eV_per_atom": -0.621, "structure_is_from": "the Materials Project"}, {"formula": "YIn3", "space_group": "Pm-3m", "share_of_atoms": 0.25, "formation_energy_eV_per_atom": -0.528, "structure_is_from": "the Materials Project"}, {"formula": "Co", "share_of_atoms": 0.25}], "energy_above_that_mixture_meV_per_atom": 110}, "notes_on_the_results": {"notes": ["The relaxed crystal is itself among the listed phases, one built by analogy with a form of YNiIn₂."]}, "run_times": {"relaxation_and_ground_state": ["The learned potential PET-OMat, first guess at the structure, which DFT may not use (8 atoms): 7 s on 4 vCPUs (Intel Xeon).", "r²SCAN single point, 8 runs (8 atoms): from 9 s (240 k-points, light settings) to 31 s (300 k-points, spin-polarised, light settings) on 4 vCPUs (AMD EPYC), summing to 3.0 min.", "r²SCAN single point, 10 runs (spin-polarised): from 8 s (16 atoms, 120 k-points, light settings) to 38 s (32 atoms, 72 k-points, light settings) on 16 vCPUs (AMD EPYC), summing to 2.9 min.", "r²SCAN relaxation, 2 runs (spin-polarised): 26 s (8 atoms, 240 k-points, 7 steps) and 36 s (16 atoms, 270 k-points, 5 steps) on 16 vCPUs (AMD EPYC).", "r²SCAN single point with band energies (16 atoms, 270 k-points, bands at 150 k-points, spin-polarised): 39 s on 16 vCPUs (AMD EPYC).", "Together these used 86 vCPU-minutes."]}}